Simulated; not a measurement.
{"formula": "MgTiIrIn", "space_group": "F-43m", "property": "band gap", "method": {"name": "HSE06, without phonons or spin–orbit coupling, but for the values that name the coupling", "program": "dft", "known_error": "In our tests on nine compounds of Pd, Pt or Ir without moments, none an oxide, fluoride or chloride, HSE06 missed the measured gap by 0.3 eV on average, either way."}, "notes": ["In our tests on eight semiconductors of Ru or Ir, HSE06's gaps were 0.3 eV wider than measured on average, and r²SCAN's were the nearer in six.", "The change that spin–orbit coupling makes to the gap is from HSE06 made self-consistent with it."], "values": {"band_gap_eV": 1.24, "gap_type": "indirect", "valence_top_at": "L", "conduction_bottom_at": "X", "least_direct_gap_eV": 1.59, "least_direct_gap_at": "L", "band_gap_with_spin_orbit_eV": 1.2, "least_direct_gap_with_spin_orbit_eV": 1.52}, "structure": {"cell": {"a": 6.423}, "sites": [["Mg", "4a", 0, 0, 0], ["Ti", "4c", 0.25, 0.25, 0.25], ["Ir", "4b", 0.5, 0.5, 0.5], ["In", "4d", 0.75, 0.75, 0.75]], "relaxed_in": "r²SCAN", "starting_structure": "a calculated one from the Open Quantum Materials Database"}, "ground_state": {"method": "r²SCAN", "program": "dft", "energy_above_hull_meV_per_atom": 65, "band_gap_eV": 0.99, "band_gap_with_spin_orbit_eV": 0.92, "magnetic_order": "none"}, "run_times": {"this_property": ["HSE06 single point with band energies (4 atoms, 6×6×6 k-mesh, bands at 2 k-points): 8 s on 16 vCPUs (AMD EPYC).", "HSE06 single point (4 atoms, 4×4×4 k-mesh): 7 s on 16 vCPUs (AMD EPYC).", "HSE06+SOC single point (4 atoms, 4×4×4 k-mesh): 18 s on 16 vCPUs (AMD EPYC).", "Together these used 8.8 vCPU-minutes."]}}